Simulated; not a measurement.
{"formula": "KSr2IO6", "space_group": "P2_1/c", "property": "refractive index and optical absorption", "method": {"name": "r²SCAN by independent particles, moved to HSE06's gap, without excitons, local fields, phonons or spin–orbit coupling", "program": "dft", "known_error": "In our tests on 54 crystals with direct gaps over 1.2 eV, it missed the refractive index measured below the gap by 3% on average, while Abbe numbers were about a quarter too high, and absorption near the edge was often only half the measured."}, "notes": ["If p, d or f levels of I form a band edge, spin–orbit coupling mixes them, which can brighten a weak or forbidden transition, though not one that parity forbids, and can shrink the spread between polarisations.", "The remaining notes are on the crystal's structure and ground state.", "The gap in r²SCAN is typically 20 to 30% too narrow, by our tests."], "caution": "The crystal's structure or ground state is in some doubt; see the notes after the results.", "structure": {"cell": {"a": 5.86, "b": 6.222, "c": 10.137, "beta": 124.03}, "sites": [["K", "2a", 0, 0, 0], ["Sr", "4e", 0.2243, 0.0523, 0.7418], ["I", "2d", 0.5, 0, 0.5], ["O", "4e", 0.1979, 0.1632, 0.4615], ["O", "4e", 0.2688, 0.7454, 0.9171], ["O", "4e", 0.4103, 0.0709, 0.2954]], "relaxed_in": "r²SCAN", "starting_structure": "a guess, made by putting other elements into another crystal's structure, and relaxing or resizing it with learned potentials"}, "values": {"refractive_index_at_long_wavelengths": 1.75, "electronic_permittivity": 3.08, "refractive_index_at_589_nm": 1.78, "refractive_index_at_589_nm_by_polarisation": {"at 22° from c": 1.76, "along b": 1.78, "at 12° from a": 1.78}, "birefringence_at_long_wavelengths": 0.018, "birefringence_at_589_nm": 0.019, "abbe_number": 51, "onset_of_direct_absorption_at_1_per_μm_eV": 5.33, "onset_above_band_gap_eV": 0.65, "onset_of_direct_absorption_at_10_per_μm_eV": 6.1, "direct_absorption_at_589_nm_per_μm": 0, "efficiency_of_an_ideal_solar_cell_0.5_μm_thick_by_direct_absorption_percent": 0.0}, "ground_state": {"method": "r²SCAN", "program": "dft", "energy_above_hull_meV_per_atom": 0, "magnetic_order": "none"}, "notes_on_the_results": {"notes": ["Every transition is moved up by 1.17 eV, which makes the least direct gap 4.89 eV, as in HSE06. The band gap in HSE06 is 4.68 eV, and without phonons nothing is absorbed between the two.", "The transition across r²SCAN's least direct gap, at Γ, is forbidden or nearly so: its Kane energy 2|p|²/m is under 0.01 eV. The first transition at that point whose mean Kane energy is 1 eV or more lies 0.78 eV higher.", "Direct absorption that is under 1 per μm, but can still matter in a thick piece, begins at the least direct gap of 4.89 eV.", "Some polarisation reaches 1 per μm at 5.27 eV, and at 5.37 eV all of them do, a spread of 0.11 eV. The first polarisation lies at 4° from c and the last at 21° from a, 72° apart.", "Up to 12 eV, the mean ε₂, smoothed by 0.1 eV, has peaks of 2.0 at 6.5 eV and 9.0 at 10.9 eV.", "The onsets share the error of HSE06's gap. In our tests on crystals other than halides to which it gave 4 to 6 eV, HSE06 missed 14 measured band gaps by 0.4 eV on average, nearly always too narrow, and 28 edges of absorption by as much, either way.", "The remaining notes are on the crystal's structure and ground state.", "Learned potentials relaxed some other structures of this formula and put them higher, and DFT didn't calculate them, so one may still be lower."]}, "run_times": {"this_property": ["HSE06 single point with band energies (20 atoms, 24 k-points, bands at 4 k-points): 33 s on 16 vCPUs (Intel Xeon).", "r²SCAN single point with independent-particle optics (20 atoms, 60 k-points, 166 bands, k·p interpolation between the k-points): 3.0 min on 4 vCPUs (Intel Xeon).", "r²SCAN single point with independent-particle optics (20 atoms, 60 k-points, 1 k-point for the optics, 57 empty bands): 52 s on 4 vCPUs (Intel Xeon).", "Together these used 24 vCPU-minutes."]}}